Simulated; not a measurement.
{"formula": "LaAl2", "space_group": "Fd-3m", "property": "surface energy and work function", "of": {"face": "(1 1 0)", "termination": "half a plane of Al, with LaAl at 1.44 Å beneath it as cut"}, "method": {"name": "r²SCAN on a slab", "program": "our DFT code", "known_error": "In our r²SCAN tests, work functions were 0.2 eV too low on average and up to 0.7 (37 faces of 16 crystals), and five elements' mean surface energies within 21% of measurement; compounds' are untested."}, "notes": ["The surface stress is rough: in our test on one face of a metal, it went from 0.8 to 1.9 N/m with the mesh and the thickness.", "The cut leaves half of one plane on each side, and a face that ends in a whole plane can have very different values.", "The cut breaks 29.9 La–Al (3.37 Å), 12.8 Al–Al (2.88 Å) and 4.3 La–La (3.52 Å) bonds per nm², for the two new faces together.", "The slab is bare and stoichiometric. A learned potential (PET-OMat) chose its cut and starting positions, from which r²SCAN relaxed it. A reconstruction may have been missed, and no other thickness was tried."], "caution": "The crystal's structure or ground state is in some doubt; see the notes after the results.", "values": {"surface_energy_J_per_m2": 1.16, "work_function_eV": 3.65, "tensile_surface_stress_averaged_over_directions_N_per_m": 1.0, "outer_atoms_move_out_from_slab_middle_A": {"Al": -0.28}}, "structure": {"origin_choice": 2, "cell": {"a": 8.134}, "sites": [["La", "8a", 0.125, 0.125, 0.125], ["Al", "16d", 0.5, 0.5, 0.5]], "relaxed_in": "r²SCAN", "starting_structure": "a calculated one from the Materials Project", "slab": {"atoms": 30, "thickness_A": 14.4, "surface_cell": {"a": 5.75, "b": 8.13, "gamma": 90.0}}}, "ground_state": {"method": "r²SCAN", "program": "our DFT code", "energy_above_hull_meV_per_atom": 0, "magnetic_order": "none"}, "notes_on_the_results": {"notes": ["Another cut of this face gives 1.23 J/m², as the mean of its two sides.", "The remaining notes are on the crystal's structure and ground state.", "Only estimates put some other structures of this formula higher, so one may still be lower. They rest partly on a stored DFT result in VASP's r²SCAN, shifted by a fit to the scale of our DFT code's r²SCAN, and partly on a structure that a learned potential relaxed, and DFT didn't."]}, "run_times": {"this_property": ["The learned potential PET-OMat, first guess at the structure, which DFT may not use (6 atoms): 8 s on 4 vCPUs (AMD EPYC).", "The learned potential PET-OMat, screening and relaxations of candidate slabs, 4 runs (at most 112 atoms): from 33 s (1 face) to 1.9 min (7 faces) on 16 vCPUs (AMD EPYC), summing to 3.8 min.", "Our DFT code, r²SCAN relaxation in a fixed cell, 7 runs (cell with vacuum): from 17 s (18 atoms, 49 k-points, 4 steps) to 65 s (30 atoms, 35 k-points, 5 steps) on 16 vCPUs, summing to 5.2 min.", "Our DFT code, r²SCAN single point, 10 runs: from 14 s (18 atoms, 100 k-points, cell with vacuum) to 53 s (30 atoms, 70 k-points, cell with vacuum) on 16 vCPUs (AMD EPYC), summing to 5.3 min.", "Our DFT code, r²SCAN single point, 3 runs (6 atoms): from 35 s (1,400 k-points) to 78 s (1,610 k-points) on 4 vCPUs (AMD EPYC), summing to 2.6 min.", "Together these used 4.0 vCPU-hours.", "These runs were for 7 cuts of its faces together."]}}